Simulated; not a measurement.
{"formula": "AlN", "crystal": "AlN", "space_group": "P6_3mc", "property": "how much a point defect lowers the lattice thermal conductivity", "of": {"defect": "Ti on Al's site", "site": "2b (0.3333, 0.6667, 0.0017)", "charge": -1, "unpaired_electrons": 2, "guest's_distance_from_that_site_in_r²SCAN_Å": 0.23, "masses_amu": {"Ti": 47.9, "Al": 27.0}, "1e20_per_cm3_as_percent_of_the_atoms": 0.1}, "series": ["Defects on Al's site in AlN, at a charge of −1, as scatterers of heat", "Ti on Al's site in AlN, at each charge, as a scatterer of heat", "Ti on Al's site in different crystals, at a charge of −1, as a scatterer of heat"], "method": {"programs": "VASP 6.6.1 for the forces, phono3py 4.13 for three-phonon scattering and the Boltzmann equation, FourPhonon 1.3 for four-phonon scattering, and our own scripts for the sum over the three lowest branches, isotope scattering (by Tamura's formula), relaxations, force constants and T-matrix", "steps": ["The defect's spin and starting structure were taken from a separate search of ours in VASP, among several structures. By that search's energies in r²SCAN, set against HSE06's band edges, this is its stable charge for Fermi levels from 5 to 5.6 eV above the valence-band top, in a gap of 5.6 eV.", "It was relaxed in r²SCAN in supercells of 72 and 192 sites, and from r²SCAN's structure in HSE06 and in PBEsol in 72, each at that method's own lattice constants, in a uniform background charge, with its spin held. Since one k-point can distort a defect in the small supercell, r²SCAN relaxed it there with 3 symmetric ones, and the force that one alone then leaves was taken out of the other two methods' relaxations. Its distances and stretching constants are given for the large supercell in r²SCAN, and for the small one in the other two. ", "In each of those, force constants were calculated for the guest and its first neighbours, and for any far-moved or spin-bearing atoms and their neighbours, by moves of ±0.02 Å, with symmetry used for equivalent atoms. In r²SCAN's small supercell that was done for the nearest 18 atoms, out to about the second neighbours, and every method takes the outer ones' part from there. HSE06 and PBEsol take the change from the small supercell to the large one from r²SCAN. Further out, to about 9 Å, the change in the force constants comes from the defect's strain and the pure crystal's third-order constants.", "Each phonon's rate of scattering is the T-matrix's, which holds to all orders for one defect in an endless crystal (after Mingo and others, 2010). It's averaged over the defect's orientations, multiplied by the concentration, and added to the phonon's other rates. A rate that is given for a frequency is a weighted mean over the phonons within about 12% of it, each scaled to it as the fourth power (or within about 20% and as the square, for the pure crystal's). So near a sharp resonance it can be far from the rate at that very frequency. Mass and bonds interfere, so their separate parts don't add up to the whole. A resonance here is a frequency at which one scattering channel's phase shift rises through an odd multiple of π/2, where that channel scatters as strongly as it can. It may be sharp or very broad, and is counted only if the shift goes on by at least 0.1π before it falls back. The shifts are found with the crystal's spectrum smoothed over about 0.2% of its highest frequency, so a resonance that needs a sharper feature of that spectrum, such as a flat band's edge, isn't counted. In 200 tests on coarser grids of frequencies and wavevectors, 96% gave the same result within 3%. In the others the lowest resonance moved by up to 60%, or was found on only one grid.", "The pure crystal was relaxed in each method, at 0 K and with no thermal expansion. HSE06's was relaxed in r²SCAN with the hybrid's change in the forces and stress added, as found in a supercell of 72 atoms.", "Its harmonic force constants come from moving each atom by ±0.02 Å, in r²SCAN in a supercell of 192 atoms. HSE06's and PBEsol's are those, plus the method's own difference from r²SCAN in 72 atoms. Each supercell has one k-point, away from Γ, and a cutoff of 420 eV. The dipoles' long-range part has VASP's Born charges in PBEsol, and the electronic permittivity in r²SCAN from our DFT code. It's multiplied by 1.01 in HSE06 and 0.92 in PBEsol, as fitted to their distant force constants.", "Its third- and fourth-order constants were fitted to the forces in small, randomly shaken supercells, in r²SCAN and in PBEsol. HSE06 has no fit of its own. It takes r²SCAN's, with the third order multiplied by 0.99, the ratio of the two methods' cubic forces in one shaken supercell.", "The conductivity is the lattice's alone, with three-phonon, four-phonon and natural isotope scattering, and is a mean over directions unless one is named. Relaxation times were summed over a mesh of 10,625 wavevectors, except in the three lowest branches, which our own script summed over 6,000 distinct ones that crowd towards Γ. There the three- and four-phonon rates are interpolated, with the three-phonon ones near Γ calculated on meshes two and four times as fine. For longer waves than were calculated, both are taken to fall as the square of the frequency. What the full solution of the Boltzmann equation adds to the relaxation times' result was taken from a mesh of 2,025 wavevectors, and the tunnelling between branches was added."], "known_error": "This method missed our pass mark against measurements at 300 K. For 11 impurities that give few free carriers, r²SCAN's added thermal resistivity is typically off by a factor of 1.6, either way, where the mark was 1.5. The worst three are off by 2.5 to 3, and the conductivity itself typically by 22%. Of 21 pairs of their samples that differ clearly, 15 are in the right order. A twelfth impurity gave no result. It's much worse for dopants that give free carriers. For five in Si, 3C-SiC and GaN, the measured added resistivity is typically four times r²SCAN's, and can be far more, probably because the carriers' own scattering is left out. So these values aren't those of a crystal with that many free carriers. The change in the force constants is cut off beyond the nearest atoms, in every method alike. Against r²SCAN's own forces for a frozen sound wave, on ten dopants, that put the bonds' part of the scattering off by about 10% in the middle of the acoustic band, and by a typical factor of 1.5 (2.7 at worst) at the lowest frequencies tested, either way. Against published calculations of 12 defects, r²SCAN's added resistivity is within 40% for nine. For three shallow dopants it's about two to four times smaller than theirs, which we haven't explained."}, "results": {"r²SCAN": {"mean_conductivity_at_300_K_without_free_carriers_W_per_m_K": {"pure": 339, "1e17 per cm³": 338, "1e18 per cm³": 329, "1e19 per cm³": 277, "1e20 per cm³": 150, "1e21 per cm³": 53.8}, "defects_per_cm3_that_lower_it_by": {"a tenth": 4.3e+18, "half": 7.2e+19}, "with_1e20_defects_per_cm3": {"fall_at_300_K_percent": 56, "added_thermal_resistivity_at_300_K_m_K_per_kW": 3.7, "conductivity_at_300_K_with_part_of_the_scattering_W_per_m_K": {"the change of mass alone": 253, "the change of the bonds alone": 178}, "other_conductivities_W_per_m_K": {"across c, at 300 K": {"pure": 347, "with_defects": 153}, "along c, at 300 K": {"pure": 324, "with_defects": 146}, "at 200 K": {"pure": 724, "with_defects": 220}, "at 400 K": {"pure": 219, "with_defects": 117}, "at 600 K": {"pure": 129, "with_defects": 82.7}, "with boundaries that limit free paths to 20 nm, at 300 K": {"pure": 36.8, "with_defects": 28.5}, "with boundaries that limit free paths to 100 nm, at 300 K": {"pure": 103, "with_defects": 58.2}, "with boundaries that limit free paths to 1000 nm, at 300 K": {"pure": 227, "with_defects": 95.1}}, "below_which_half_of_the_heat_is_carried_by_relaxation_times_at_300_K": {"frequency_THz": {"pure": 5.4}, "free_path_nm": {"pure": 280}}, "mean_scattering_rates_of_phonons_at_300_K_per_ns": {"2 THz": {"by_the_defects": 0.82, "by_their_mass_alone": 0.073, "by_their_bonds_alone": 0.56, "in_the_pure_crystal": 3.2}, "3 THz": {"by_the_defects": 15, "by_their_mass_alone": 0.43, "by_their_bonds_alone": 3.9, "in_the_pure_crystal": 7.0}, "4 THz": {"by_the_defects": 130, "by_their_mass_alone": 1.7, "by_their_bonds_alone": 39, "in_the_pure_crystal": 13}, "6 THz": {"by_the_defects": 170, "by_their_mass_alone": 21, "by_their_bonds_alone": 100, "in_the_pure_crystal": 32}, "8 THz": {"by_the_defects": 100, "by_their_mass_alone": 42, "by_their_bonds_alone": 98, "in_the_pure_crystal": 63}, "12 THz": {"by_the_defects": 94, "by_their_mass_alone": 32, "by_their_bonds_alone": 77, "in_the_pure_crystal": 150}}}, "lowest_resonance": {"frequency_THz": 3.7}, "the_guest's_neighbours": [{"to": "3 N", "distance_Å": 2.06, "stretching_constant_eV_per_Å2": 9.1}, {"to": "1 N", "distance_Å": 2.22, "stretching_constant_eV_per_Å2": 4.4}], "Al's_neighbours_in_the_pure_crystal": [{"to": "3 N", "distance_Å": 1.89, "stretching_constant_eV_per_Å2": 9.0}, {"to": "1 N", "distance_Å": 1.9, "stretching_constant_eV_per_Å2": 8.2}], "principal_stiffnesses_against_moving_that_atom_alone_eV_per_Å2": {"Ti": [6.9, 20.4, 20.4], "Al in the pure crystal": [20.8, 23.0, 23.0]}}, "HSE06": {"mean_conductivity_at_300_K_without_free_carriers_W_per_m_K": {"pure": 334, "1e17 per cm³": 333, "1e18 per cm³": 324, "1e19 per cm³": 272, "1e20 per cm³": 147, "1e21 per cm³": 51.5}, "defects_per_cm3_that_lower_it_by": {"a tenth": 4.1e+18, "half": 7e+19}, "with_1e20_defects_per_cm3": {"fall_at_300_K_percent": 56, "added_thermal_resistivity_at_300_K_m_K_per_kW": 3.8, "conductivity_at_300_K_with_part_of_the_scattering_W_per_m_K": {"the change of mass alone": 251, "the change of the bonds alone": 173}, "other_conductivities_W_per_m_K": {"across c, at 300 K": {"pure": 342, "with_defects": 148}, "along c, at 300 K": {"pure": 320, "with_defects": 144}, "at 200 K": {"pure": 712, "with_defects": 211}, "at 400 K": {"pure": 216, "with_defects": 115}, "at 600 K": {"pure": 127, "with_defects": 81.4}, "with boundaries that limit free paths to 20 nm, at 300 K": {"pure": 36.8, "with_defects": 28.7}, "with boundaries that limit free paths to 100 nm, at 300 K": {"pure": 102, "with_defects": 58.8}, "with boundaries that limit free paths to 1000 nm, at 300 K": {"pure": 224, "with_defects": 94.5}}, "below_which_half_of_the_heat_is_carried_by_relaxation_times_at_300_K": {"frequency_THz": {"pure": 5.3}, "free_path_nm": {"pure": 280}}, "mean_scattering_rates_of_phonons_at_300_K_per_ns": {"2 THz": {"by_the_defects": 1.1, "by_their_mass_alone": 0.075, "by_their_bonds_alone": 0.7, "in_the_pure_crystal": 3.3}, "3 THz": {"by_the_defects": 44, "by_their_mass_alone": 0.44, "by_their_bonds_alone": 5.8, "in_the_pure_crystal": 7.1}, "4 THz": {"by_the_defects": 74, "by_their_mass_alone": 1.7, "by_their_bonds_alone": 100, "in_the_pure_crystal": 14}, "6 THz": {"by_the_defects": 160, "by_their_mass_alone": 22, "by_their_bonds_alone": 110, "in_the_pure_crystal": 32}, "8 THz": {"by_the_defects": 96, "by_their_mass_alone": 41, "by_their_bonds_alone": 91, "in_the_pure_crystal": 65}, "12 THz": {"by_the_defects": 90, "by_their_mass_alone": 32, "by_their_bonds_alone": 70, "in_the_pure_crystal": 150}}}, "lowest_resonance": {"frequency_THz": 3.4}, "the_guest's_neighbours": [{"to": "3 N", "distance_Å": 2.05, "stretching_constant_eV_per_Å2": 9.3}, {"to": "1 N", "distance_Å": 2.21, "stretching_constant_eV_per_Å2": 4.9}], "Al's_neighbours_in_the_pure_crystal": [{"to": "3 N", "distance_Å": 1.89, "stretching_constant_eV_per_Å2": 8.8}, {"to": "1 N", "distance_Å": 1.9, "stretching_constant_eV_per_Å2": 7.9}], "principal_stiffnesses_against_moving_that_atom_alone_eV_per_Å2": {"Ti": [7.3, 18.9, 18.9], "Al in the pure crystal": [20.6, 22.8, 22.8]}}, "PBEsol": {"mean_conductivity_at_300_K_without_free_carriers_W_per_m_K": {"pure": 308, "1e17 per cm³": 307, "1e18 per cm³": 301, "1e19 per cm³": 255, "1e20 per cm³": 139, "1e21 per cm³": 49.4}, "defects_per_cm3_that_lower_it_by": {"a tenth": 4.8e+18, "half": 7.5e+19}, "with_1e20_defects_per_cm3": {"fall_at_300_K_percent": 55, "added_thermal_resistivity_at_300_K_m_K_per_kW": 4.0, "conductivity_at_300_K_with_part_of_the_scattering_W_per_m_K": {"the change of mass alone": 232, "the change of the bonds alone": 164}, "other_conductivities_W_per_m_K": {"across c, at 300 K": {"pure": 314, "with_defects": 142}, "along c, at 300 K": {"pure": 297, "with_defects": 132}, "at 200 K": {"pure": 644, "with_defects": 200}, "at 400 K": {"pure": 201, "with_defects": 109}, "at 600 K": {"pure": 118, "with_defects": 76.8}, "with boundaries that limit free paths to 20 nm, at 300 K": {"pure": 35.5, "with_defects": 27.2}, "with boundaries that limit free paths to 100 nm, at 300 K": {"pure": 97.6, "with_defects": 54.5}, "with boundaries that limit free paths to 1000 nm, at 300 K": {"pure": 211, "with_defects": 89.7}}, "below_which_half_of_the_heat_is_carried_by_relaxation_times_at_300_K": {"frequency_THz": {"pure": 5.2}, "free_path_nm": {"pure": 260}}, "mean_scattering_rates_of_phonons_at_300_K_per_ns": {"2 THz": {"by_the_defects": 1.0, "by_their_mass_alone": 0.087, "by_their_bonds_alone": 0.8, "in_the_pure_crystal": 3.7}, "3 THz": {"by_the_defects": 9.9, "by_their_mass_alone": 0.51, "by_their_bonds_alone": 5.2, "in_the_pure_crystal": 7.8}, "4 THz": {"by_the_defects": 130, "by_their_mass_alone": 2.1, "by_their_bonds_alone": 27, "in_the_pure_crystal": 15}, "6 THz": {"by_the_defects": 170, "by_their_mass_alone": 30, "by_their_bonds_alone": 130, "in_the_pure_crystal": 36}, "8 THz": {"by_the_defects": 110, "by_their_mass_alone": 35, "by_their_bonds_alone": 97, "in_the_pure_crystal": 70}, "12 THz": {"by_the_defects": 96, "by_their_mass_alone": 28, "by_their_bonds_alone": 81, "in_the_pure_crystal": 180}}}, "lowest_resonance": {"frequency_THz": 4.2}, "the_guest's_neighbours": [{"to": "3 N", "distance_Å": 2.02, "stretching_constant_eV_per_Å2": 10.3}, {"to": "1 N", "distance_Å": 2.22, "stretching_constant_eV_per_Å2": 4.6}], "Al's_neighbours_in_the_pure_crystal": [{"to": "3 N", "distance_Å": 1.89, "stretching_constant_eV_per_Å2": 8.8}, {"to": "1 N", "distance_Å": 1.9, "stretching_constant_eV_per_Å2": 7.9}], "principal_stiffnesses_against_moving_that_atom_alone_eV_per_Å2": {"Ti": [8.2, 21.1, 21.1], "Al in the pure crystal": [19.6, 21.8, 21.8]}}}, "agreement": "At 300 K, 1e20 of these defects per cm³ lower the mean conductivity by 56% in r²SCAN, 56% in HSE06 and 55% in PBEsol. So the methods agree closely on the added resistivity, whose largest value is 1.07 times the smallest. Beside that of the Al that it replaces, the guest's mean stiffness is 29% lower in r²SCAN, 32% lower in HSE06 and 20% lower in PBEsol. In every method the change of the bonds alone scatters more than that of mass. The lowest resonance is at 3.7 THz in r²SCAN, 3.4 THz in HSE06 and 4.2 THz in PBEsol.", "structure": {"host": {"cell_in_Å": {"r²SCAN": {"a": 3.105, "c": 4.976}, "HSE06": {"a": 3.104, "c": 4.975}, "PBEsol": {"a": 3.113, "c": 4.982}}, "sites_in_r²SCAN": [["Al", "2b", 0.3333, 0.6667, 0.0017], ["N", "2b", 0.3333, 0.6667, 0.3833]], "starting_structure": "a measured one from the Crystallography Open Database"}, "the_guest's_place_in_r²SCAN_as_fractions_of_the_cell": [0.333, 0.667, 0.955], "nearby_atoms_in_r²SCAN_in_Å_from_the_guest_with_x_along_a_and_y_in_the_plane_of_a_and_b": [["Ti", 0.0, 0.0, 0.0], ["N", 1.75, -1.01, -0.41], ["N", 0.0, 2.02, -0.41], ["N", -1.75, -1.01, -0.41], ["N", 0.0, 0.0, 2.22], ["N", 0.0, 0.0, -2.78], ["Al", 1.59, -0.92, -2.25], ["Al", 0.0, 1.84, -2.25], ["Al", -1.59, -0.92, -2.25], ["Al", -1.56, 2.73, 0.24], ["Al", 1.58, -2.71, 0.24], ["Al", 3.14, -0.01, 0.24], ["Al", 1.56, 2.73, 0.24], ["Al", -3.14, -0.01, 0.24], ["Al", -1.58, -2.71, 0.24], ["Al", 1.54, -0.89, 2.7], ["Al", 0.0, 1.78, 2.7], ["Al", -1.54, -0.89, 2.7]]}, "notes": {"on all the methods": ["These values are for this defect alone, spread at random, with no clusters or precipitates. The higher concentrations may be far more than the crystal can dissolve.", "A charged defect comes with free carriers or with other defects that balance its charge, and their own scattering is left out, as is any heat that carriers conduct. For a shallow dopant, the free carriers can scatter more than the dopant does.", "The charge's pull on the ions is included only within the supercell. In 16 tests in r²SCAN, carrying it on to 11 Å by Coulomb's law typically raised the added resistivity by about 10% (from −4 to +21%), so it's probably a little low here, unless other charges screen that pull. The rates at the lowest frequencies typically rose by half, and at most nearly threefold, while some others fell. In 56 more tests it moved the lowest resonance by over 10% in about a tenth, and at most by a factor of two.", "Scattering by the defect's spin, or by its hopping between equivalent distortions, is left out.", "Spin–orbit coupling is left out.", "In r²SCAN, the added resistivity at 1e20 per cm³ changes by 1.9% without the finest mesh of wavevectors, by relaxation times, and by 1% if the second neighbours' own force constants come from the strain alone.", "The pure crystal's own force constants and scattering rates were calculated once beforehand, in 203 core-hours, which the runs below leave out.", "VASP prints its BRMIX warning once in a charged cell's first, rough run, since that starts from neutral atoms' density. That one is harmless."]}, "run_times": ["r²SCAN relaxation in VASP, 3 runs (72 to 192 atoms): 1,027 to 3,716 s each on 32 vCPUs (AMD EPYC, Intel Xeon).", "r²SCAN relaxation in VASP (72 atoms): 175 s on 16 vCPUs (Intel Xeon).", "r²SCAN force constants in VASP, 2 runs (72 atoms): 1,236 to 2,010 s each on 16 vCPUs (AMD EPYC).", "the change in the force constants, and the supercell's stability, 4 runs: 1 to 2 s each on 4 vCPUs (AMD EPYC, Intel Xeon).", "r²SCAN force constants in VASP, 3 runs (192 atoms): 2,047 to 2,623 s each on 32 vCPUs (AMD EPYC, Intel Xeon).", "the T-matrix, and the Boltzmann equation in phono3py, 3 runs: 205 to 358 s each on 16 vCPUs (AMD EPYC, Intel Xeon).", "the scattering's phase shifts, for any resonances, 3 runs: 57 to 59 s each on 16 vCPUs (AMD EPYC).", "HSE06 relaxation in VASP (72 atoms): 1,412 s on 16 vCPUs (Intel Xeon).", "HSE06 single point, with the orbitals' phases, in VASP (72 atoms): 310 s on 16 vCPUs (Intel Xeon).", "HSE06 force constants in VASP, 2 runs (72 atoms): 2,195 to 3,594 s each on 16 vCPUs (AMD EPYC, Intel Xeon).", "PBEsol relaxation in VASP (72 atoms): 291 s on 16 vCPUs (AMD EPYC).", "PBEsol force constants in VASP (72 atoms): 531 s on 16 vCPUs (AMD EPYC)."]}